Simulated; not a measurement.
{"material": "amorphous SiO₂/largely crystalline HfO₂ with an oxide layer of 50% Sn and 50% Te", "family": "dipole layers between amorphous silica and largely crystalline hafnia", "design": {"dopant": "Sn", "codopant": "Te", "share": 50}, "added_cations_1e14_per_cm2": {"Sn": 3.63, "Te": 3.63}, "method": "Learned potentials made this structure. NEP89 quenched the two films, and PET-MAD relaxed them, and then, with every mass set to 25 u, melted the middle of the stack at 5000 K, held it at 3200 K for 4.5 ps, cooled it to 1400 K in 9 ps and then to 100 K, and relaxed it. r²SCAN at 500 eV (PAW, Γ point, dipole correction) then relaxed it for up to 12 steps, towards 0.12 eV/Å. Atoms tagged 0 stayed where the potentials put them, and those tagged 2 moved as one body. The undoped stacks' and crystalline oxides' values were calculated beforehand in the DFT code, with the same PAW files. A threshold shift is the vacuum step of a blank, which is the same stack with a layer of HfO₂, less this stack's.", "check_against_measurements": "This method missed its check: for six elements, differences between mean shifts were 0.32 V off, where 0.25 was allowed and predicting no change gives 0.44. That supports a large change's direction, and not its size. The other quantities are unchecked. No measured shift was compared for Sn. No measured shift was compared for Te.", "limits": "There is no silicon channel, gate metal or fixed charge, and the layer was put at the interface by hand. The potentials have no explicit long-range electrostatics. PET-MAD's energies favour large dipoles more than r²SCAN's do, so it probably exaggerates differences between layers. The slab's free faces can set its gap. The melt's height is fixed by an assumed volume for each oxide, which the added thickness mostly repeats.", "note": "This is one small glass. Its step scatters from glass to glass by 0.6 to 1.2 V, depending on the layer, so only the mean of many is a prediction. A state's shares are as the DFT code divides it among the atoms, and another division would give other shares.", "zero_of_the_shifts": "The blank only adds HfO₂ to HfO₂, which should shift nothing, yet its vacuum step lies 0.26 ± 0.05 V from that of the stack with no layer, for an unknown cause. So the zero of these shifts is unsure by about that much, and those from the blank were mostly more negative than the measured ones.", "threshold_shift_of_all_cells_V": {"mean": -0.39, "standard_error": 0.078, "cells": 126, "mean_from_the_stack_with_no_layer": -0.134}, "r2SCAN": {"vacuum_step_hafnia_less_silica_eV": -1.578, "slab_gap_eV": 3.35, "highest_filled_state_shares": {"O": 0.85, "Si": 0.0, "Hf": 0.03, "Sn": 0.01, "Te": 0.11}, "lowest_empty_state_shares": {"O": 0.51, "Si": 0.02, "Hf": 0.03, "Sn": 0.21, "Te": 0.23}, "threshold_shift_V": 0.239, "largest_force_left_eV_per_angstrom": 0.112, "dopants": {"Sn": {"effective_coordination_number": 4.84, "oxygen_bond_angstrom": 2.014, "share_of_its_oxygens_on_Si": 0.5, "share_of_its_oxygens_on_Hf": 0.25}, "Te": {"effective_coordination_number": 3.56, "oxygen_bond_angstrom": 1.959, "share_of_its_oxygens_on_Si": 0.07, "share_of_its_oxygens_on_Hf": 0.64}}, "Si_O_Si_bridges": 43, "oxygens_on_one_Si": 10, "O_O_bonds": 0}, "structure_from_the_learned_potentials": {"cell_angstrom": [10.5, 10.5, 30.0], "elements": "O Si O O O O Si O O O Si O O O Si O O Si O Si O Si O O O Si O Si Si O Si Si O O O O Si O O O O O Si O O O O O Si Si Si Si O O O O O O O O Si O O Si Si Si O O Si O Si O Hf O O O Hf Hf Hf O O O Hf Hf O O O Hf Hf O O Hf O O O O Hf O O Hf Hf Hf O O O O O O Hf O Hf O O O O O Hf O Hf Hf O Hf O Hf O O O O O O Hf O Hf O O O O O Hf Hf O O O O O O O O O O O Sn Te O O Te O Sn Te O Sn O O O Sn O O Te", "tags": "101011110110010110111010100010111101110000100001001010100100000101101100222222211122122112121111122112221122211121212121212121212211221212111211111111111111111111111111", "positions_angstrom": [[8.735, 5.718, 12.952], [9.276, 6.598, 8.982], [2.305, 0.22, 11.346], [2.996, 5.014, 5.265], [7.479, 2.302, 11.302], [9.026, 10.232, 13.29], [9.766, 5.722, 11.7], [1.582, 0.53, 13.826], [1.563, 6.036, 6.996], [8.833, 6.218, 10.458], [1.81, 1.369, 12.403], [9.256, 2.443, 7.55], [2.486, 1.594, 8.99], [4.475, 9.652, 12.716], [8.118, 1.306, 7.439], [0.903, 1.138, 17.409], [2.951, 7.447, 11.14], [5.619, 5.34, 8.536], [4.509, 1.095, 10.738], [3.188, 0.525, 10.023], [5.754, 1.382, 13.034], [3.418, 9.474, 7.52], [3.622, 5.29, 12.373], [8.483, 7.932, 8.464], [5.128, 3.472, 11.644], [4.455, 5.193, 5.968], [5.246, 6.572, 5.606], [1.819, 4.564, 6.333], [5.279, 0.275, 11.939], [4.248, 5.209, 7.626], [3.54, 3.751, 11.858], [0.921, 3.412, 10.457], [4.269, 4.335, 19.07], [0.624, 6.504, 12.047], [0.328, 7.123, 8.929], [9.049, 0.137, 10.669], [8.264, 9.934, 14.706], [2.497, 3.827, 10.601], [0.644, 3.569, 8.837], [4.739, 2.2, 7.682], [10.146, 8.079, 6.555], [4.772, 8.794, 6.944], [9.369, 9.515, 11.833], [6.522, 4.073, 8.017], [7.016, 1.912, 6.405], [3.622, 9.763, 9.122], [6.17, 6.789, 8.064], [6.585, 10.314, 11.086], [5.922, 2.996, 6.926], [5.887, 7.631, 6.691], [7.62, 0.901, 10.435], [8.675, 8.676, 7.038], [2.888, 2.565, 12.799], [8.685, 10.321, 7.087], [0.713, 2.086, 11.431], [0.257, 4.085, 6.23], [2.465, 3.141, 6.854], [8.34, 8.289, 11.823], [2.119, 8.528, 7.373], [7.323, 1.287, 8.854], [10.026, 3.853, 7.683], [3.101, 0.407, 6.786], [5.366, 3.873, 5.666], [4.27, 6.432, 11.362], [0.922, 7.451, 7.435], [6.36, 2.748, 12.41], [6.91, 3.645, 13.652], [9.201, 5.213, 8.084], [1.554, 7.829, 12.011], [4.972, 5.672, 10.034], [3.167, 1.871, 7.534], [7.318, 8.254, 6.201], [9.78, 2.465, 23.205], [8.425, 9.468, 24.665], [3.174, 5.964, 24.675], [8.425, 5.964, 24.667], [9.793, 5.963, 23.198], [7.123, 4.212, 24.304], [9.793, 9.466, 23.196], [9.553, 5.887, 21.069], [2.021, 8.177, 13.51], [9.709, 7.686, 19.294], [1.878, 7.714, 24.305], [7.13, 7.715, 24.296], [9.448, 4.331, 19.025], [8.366, 0.728, 22.715], [5.975, 2.466, 24.733], [5.655, 0.66, 16.459], [8.195, 7.664, 20.585], [3.117, 4.207, 22.724], [5.567, 2.501, 17.148], [1.87, 0.716, 24.312], [6.632, 6.129, 14.68], [4.343, 9.436, 21.048], [6.843, 2.484, 20.842], [7.032, 5.954, 20.824], [5.696, 9.386, 19.325], [0.722, 2.465, 24.735], [5.646, 4.212, 22.92], [5.52, 2.571, 19.191], [2.999, 4.361, 20.59], [4.54, 5.965, 23.203], [0.397, 4.212, 22.922], [5.985, 5.97, 24.725], [6.65, 0.749, 18.965], [9.455, 2.506, 20.998], [3.129, 7.717, 22.721], [5.644, 0.719, 22.92], [4.528, 2.466, 23.212], [1.831, 9.337, 20.591], [3.085, 0.575, 20.574], [9.323, 0.848, 18.998], [5.986, 9.463, 24.726], [1.222, 1.134, 19.949], [5.655, 7.716, 22.909], [1.736, 9.169, 16.057], [7.123, 0.717, 24.304], [8.03, 4.002, 16.134], [4.54, 9.466, 23.204], [3.016, 7.669, 20.503], [3.166, 2.468, 24.693], [5.7, 5.95, 19.252], [8.367, 4.206, 22.716], [0.109, 2.567, 18.752], [0.733, 5.968, 24.729], [4.313, 5.987, 21.045], [3.174, 9.468, 24.677], [3.991, 2.456, 20.918], [0.396, 0.719, 22.921], [3.115, 0.728, 22.726], [8.152, 4.179, 20.594], [4.065, 0.356, 15.429], [1.872, 4.212, 24.311], [8.417, 2.466, 24.684], [6.775, 4.178, 19.035], [0.407, 7.715, 22.912], [0.192, 6.429, 16.984], [8.38, 7.717, 22.711], [8.037, 0.847, 20.588], [0.21, 5.953, 19.299], [9.646, 9.694, 20.988], [0.732, 9.462, 24.728], [1.472, 3.869, 19.426], [5.925, 9.277, 17.198], [7.195, 0.516, 15.245], [4.247, 7.858, 15.203], [10.303, 4.296, 11.215], [7.373, 8.489, 14.596], [9.938, 2.046, 14.824], [5.918, 5.957, 17.092], [4.189, 0.538, 18.942], [5.977, 7.649, 16.031], [6.292, 4.363, 15.432], [9.463, 9.759, 15.779], [7.107, 9.475, 20.806], [1.826, 7.304, 16.704], [5.529, 7.123, 12.116], [7.288, 7.1, 12.949], [0.27, 9.926, 19.398], [6.9, 7.681, 19.023], [0.536, 0.443, 15.635], [1.757, 6.069, 20.678], [4.409, 7.691, 19.075], [0.221, 3.616, 16.921], [3.323, 9.395, 14.332], [0.4, 8.976, 11.601], [1.837, 7.464, 18.617], [9.848, 3.847, 15.33]]}, "structure_after_r2SCAN": {"cell_angstrom": [10.5, 10.5, 30.0], "elements": "O Si O O O O Si O O O Si O O O Si O O Si O Si O Si O O O Si O Si Si O Si Si O O O O Si O O O O O Si O O O O O Si Si Si Si O O O O O O O O Si O O Si Si Si O O Si O Si O Hf O O O Hf Hf Hf O O O Hf Hf O O O Hf Hf O O Hf O O O O Hf O O Hf Hf Hf O O O O O O Hf O Hf O O O O O Hf O Hf Hf O Hf O Hf O O O O O O Hf O Hf O O O O O Hf Hf O O O O O O O O O O O Sn Te O O Te O Sn Te O Sn O O O Sn O O Te", "tags": "101011110110010110111010100010111101110000100001001010100100000101101100222222211122122112121111122112221122211121212121212121212211221212111211111111111111111111111111", "positions_angstrom": [[9.003, 5.975, 12.96], [9.276, 6.598, 8.982], [2.573, 0.374, 11.379], [2.996, 5.014, 5.265], [7.649, 2.419, 11.194], [9.367, 10.36, 13.059], [9.959, 5.851, 11.664], [1.818, 0.706, 13.731], [1.563, 6.036, 6.996], [8.876, 6.162, 10.462], [2.022, 1.554, 12.339], [9.256, 2.443, 7.55], [2.486, 1.594, 8.99], [4.71, 9.733, 12.621], [8.118, 1.306, 7.439], [1.552, 1.425, 16.979], [3.14, 7.574, 10.976], [5.619, 5.34, 8.536], [4.748, 1.099, 10.546], [3.334, 0.583, 9.978], [5.832, 1.568, 12.889], [3.418, 9.474, 7.52], [3.815, 5.461, 12.312], [8.483, 7.932, 8.464], [5.248, 3.578, 11.46], [4.455, 5.193, 5.968], [5.246, 6.572, 5.606], [1.819, 4.564, 6.333], [5.47, 0.381, 11.842], [4.248, 5.209, 7.626], [3.692, 3.941, 11.739], [1.038, 3.506, 10.425], [4.982, 4.625, 18.611], [0.812, 6.682, 11.864], [0.328, 7.123, 8.929], [9.269, 0.304, 10.47], [8.526, 10.129, 14.442], [2.608, 3.978, 10.51], [0.644, 3.569, 8.837], [4.739, 2.2, 7.682], [10.146, 8.079, 6.555], [4.772, 8.794, 6.944], [9.659, 9.668, 11.595], [6.522, 4.073, 8.017], [7.016, 1.912, 6.405], [3.622, 9.763, 9.122], [6.17, 6.789, 8.064], [6.852, 10.402, 11.146], [5.922, 2.996, 6.926], [5.887, 7.631, 6.691], [7.794, 0.994, 10.389], [8.675, 8.676, 7.038], [3.042, 2.789, 12.723], [8.685, 10.321, 7.087], [0.878, 2.168, 11.372], [0.257, 4.085, 6.23], [2.465, 3.141, 6.854], [8.67, 8.411, 11.539], [2.119, 8.528, 7.373], [7.323, 1.287, 8.854], [10.026, 3.853, 7.683], [3.101, 0.407, 6.786], [5.366, 3.873, 5.666], [4.44, 6.586, 11.262], [0.922, 7.451, 7.435], [6.493, 2.896, 12.246], [7.109, 3.831, 13.411], [9.201, 5.213, 8.084], [1.764, 7.988, 11.828], [5.011, 5.672, 10.002], [3.167, 1.871, 7.534], [7.318, 8.254, 6.201], [10.556, 2.76, 22.701], [9.201, 9.764, 24.162], [3.95, 6.259, 24.171], [9.201, 6.259, 24.163], [10.569, 6.258, 22.694], [7.899, 4.507, 23.8], [10.569, 9.761, 22.693], [10.291, 6.171, 20.584], [2.233, 8.343, 13.323], [10.548, 8.018, 18.901], [2.654, 8.009, 23.801], [7.906, 8.01, 23.793], [10.142, 4.606, 18.569], [9.142, 1.024, 22.211], [6.751, 2.762, 24.229], [5.912, 0.899, 16.177], [8.962, 7.948, 20.104], [3.893, 4.502, 22.22], [6.181, 2.794, 16.728], [2.646, 1.012, 23.808], [6.647, 6.359, 14.259], [5.085, 9.756, 20.545], [7.605, 2.786, 20.401], [7.779, 6.253, 20.386], [6.448, 9.637, 18.889], [1.498, 2.76, 24.231], [6.422, 4.507, 22.416], [6.261, 2.889, 18.768], [3.706, 4.635, 20.099], [5.316, 6.26, 22.699], [1.173, 4.507, 22.418], [6.761, 6.265, 24.221], [7.321, 1.033, 18.578], [10.229, 2.789, 20.475], [3.905, 8.012, 22.217], [6.42, 1.014, 22.417], [5.304, 2.761, 22.708], [2.588, 9.585, 20.011], [3.821, 0.853, 20.036], [10.008, 1.097, 18.509], [6.762, 9.758, 24.223], [1.953, 1.393, 19.477], [6.431, 8.011, 22.405], [1.999, 9.322, 15.795], [7.899, 1.012, 23.8], [8.412, 4.374, 15.727], [5.316, 9.761, 22.701], [3.731, 7.914, 20.013], [3.942, 2.763, 24.189], [6.415, 6.241, 18.85], [9.143, 4.501, 22.212], [0.778, 2.838, 18.334], [1.509, 6.263, 24.225], [5.049, 6.256, 20.566], [3.95, 9.763, 24.173], [4.74, 2.718, 20.402], [1.172, 1.014, 22.418], [3.891, 1.023, 22.222], [8.877, 4.476, 20.127], [4.314, 0.615, 15.187], [2.648, 4.507, 23.807], [9.193, 2.762, 24.18], [7.487, 4.478, 18.582], [1.183, 8.01, 22.408], [0.633, 6.594, 16.683], [9.156, 8.012, 22.207], [8.767, 1.122, 20.116], [0.941, 6.186, 18.821], [10.414, 10.009, 20.509], [1.508, 9.757, 24.224], [2.173, 4.162, 18.922], [6.449, 9.526, 16.797], [7.427, 0.703, 14.886], [4.45, 8.151, 15.14], [10.501, 4.396, 11.284], [7.672, 8.673, 14.278], [10.046, 2.159, 14.608], [6.464, 6.224, 16.729], [4.869, 0.803, 18.344], [6.29, 7.894, 15.674], [6.594, 4.61, 15.185], [9.68, 9.95, 15.576], [7.878, 9.74, 20.354], [2.233, 7.398, 16.149], [5.77, 7.322, 11.803], [7.528, 7.301, 12.657], [0.987, 10.175, 18.892], [7.655, 7.958, 18.557], [0.726, 0.643, 15.436], [2.495, 6.332, 20.234], [5.147, 7.968, 18.637], [0.645, 3.786, 16.441], [3.478, 9.64, 14.177], [0.687, 9.152, 11.328], [2.619, 7.48, 18.018], [10.164, 3.998, 14.924]]}, "run_times": ["melt and quench of 2 cells with the learned potential PET-MAD, 64 runs (168 atoms): 2,907 to 5,144 s each on 4 vCPUs (AMD EPYC).", "r²SCAN relaxation, 128 runs (168 atoms): 144 to 926 s each on 16 vCPUs (AMD EPYC, Intel Xeon).", "HSE06 single point, 4 runs (168 atoms): 432 to 620 s each on 16 vCPUs (AMD EPYC)."]}